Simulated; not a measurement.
{"formula": "Nb2Co2In", "space_group": "Cmmm", "property": "altermagnetism and spin splitting", "method": {"name": "r²SCAN", "program": "dft", "known_error": "Its classing of a given order agreed with a second analysis for all 137 antiferromagnets in our tests, so it is as sure as the calculated order and structure."}, "notes": ["In the calculated order, spins are opposed in all of the Co–Co pairs at 2.44 Å and in none at 3.09 Å. The real crystal's pattern can be another.", "The remaining notes are on the crystal's structure and ground state.", "r²SCAN puts the magnetic metals Cr, Fe and Co too low in energy beside many of their compounds, so one that has been made can seem unstable, most of all where that element is among its competing phases.", "r²SCAN can give a metal moments that are too large, or that the real one lacks, and can choose the wrong order."], "structure": {"cell": {"a": 3.921, "b": 13.253, "c": 3.088}, "sites": [["Nb", "4i", 0, 0.1469, 0], ["Co", "4j", 0, 0.3048, 0.5], ["In", "2c", 0.5, 0, 0.5]], "relaxed_in": "r²SCAN", "starting_structure": "a calculated one from the Alexandria database"}, "values": {"is_altermagnet": false, "largest_spin_moment_within_a_sphere_μB": 1.09}, "ground_state": {"method": "r²SCAN", "program": "dft", "energy_above_hull_meV_per_atom": 81, "magnetic_order": "antiferromagnetic"}, "notes_on_the_results": {"notes": ["It isn't an altermagnet, since a translation takes one spin's atoms to the other's, which makes the two spins' bands the same at every k-point. None of the orders that were searched is one."]}}